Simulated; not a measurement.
{"formula": "Ti4C3S", "space_group": "P6_3/mmc", "property": "orbital make-up of the electronic states", "method": {"name": "r²SCAN, with Löwdin's projections of the states", "program": "our DFT code", "known_error": "In our tests on 61 crystals, our DFT code and VASP agreed within 0.05 eV on a centre and 1 point on a share nine times in ten, but another choice of orbitals often changes a share by 10 to 60% of itself, and typically moves a centre by 0.1 eV, or by 0.3 for an early metal's d and 0.7 for a metal's p."}, "notes": ["Our DFT code projects the states on free atoms' orbitals, made orthogonal by Löwdin's method, and our own script averages over energy, so counts and shares are approximate.", "A shell's centre is the mean energy of the middle 80% of its filled states, over all its element's atoms, and its marks are the means around their 10% and 90% points. Its count includes its share of the bonds, so a formally empty shell has one too.", "Energies are from the Fermi level, and states are counted down to −17 eV. A shell may have gaps between its marks, so its centre is a mean and needn't be a level. Weight in a distant band can pull a mark far out, and the centre too.", "Densities of states are of both spins, and are converged to about 5%, except beside narrow peaks and in dips. Those at the Fermi level are averaged over about 0.1 eV, so beside a steep edge they take in its tail.", "The rest of the states lies in shells that aren't named, such as most elements' outer s, or in no orbital, as between the atoms. Most metals' empty p shells aren't projected on, so their neighbours' counts and shares take in part of that weight."], "structure": {"cell": {"a": 3.14, "c": 21.154}, "sites": [["Ti", "4e", 0, 0, 0.168], ["Ti", "4f", "1/3", "2/3", 0.0561], ["C", "2a", 0, 0, 0], ["C", "4f", "1/3", "2/3", 0.6182], ["S", "2c", "1/3", "2/3", 0.25]], "relaxed_in": "r²SCAN", "starting_structure": "a calculated one from the Open Quantum Materials Database"}, "values": {"filled_shells": {"Ti 3d": {"electrons_per_atom": 2.8, "centre_eV": -3.45, "lower_mark_eV": -8.5, "upper_mark_eV": -0.9}, "C 2p": {"electrons_per_atom": 3.4, "centre_eV": -3.57, "lower_mark_eV": -5.3, "upper_mark_eV": -2.2}, "S 3p": {"electrons_per_atom": 4.6, "centre_eV": -5.23, "lower_mark_eV": -7.1, "upper_mark_eV": -2.7}}, "states_at_the_fermi_level_per_eV_per_atom": 0.2, "mean_states_per_eV_per_atom_in_ranges_from_the_fermi_level": {"−1.5 to 0 eV": 0.18, "−0.3 to 0 eV": 0.2, "0 to 0.3 eV": 0.29, "0 to 1.5 eV": 0.51}, "shares_at_the_fermi_level_percent": {"Ti 3d": 89, "C 2p": 6, "S 3p": 2, "the rest": 4}, "states_at_the_fermi_level_per_eV_per_atom_of_its_element": {"Ti 3d": 0.35, "C 2p": 0.03, "S 3p": 0.026}}, "ground_state": {"method": "r²SCAN", "program": "our DFT code", "energy_above_hull_meV_per_atom": 11, "magnetic_order": "none"}, "notes_on_the_results": {"notes": ["Within 1.5 eV of the Fermi level the density of states, per eV and atom and averaged over about 0.1 eV, is highest (0.89) at the upper end of that range. Within 1.5 eV of the Fermi level it is lowest (0.14) at −1.00 eV."]}, "run_times": {"this_property": ["Our DFT code, r²SCAN single point with density of states (16 atoms, 507 k-points, 2,304-point k-mesh for the density of states): 18 s on 16 vCPUs (AMD EPYC)."]}}